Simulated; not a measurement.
{"material": "amorphous SiO₂/largely crystalline HfO₂ with an oxide layer of In, at 10.9×10¹⁴ cations/cm²", "family": "thinner and thicker dipole layers between amorphous silica and largely crystalline hafnia", "design": {"dopant": "In", "codopant": null, "share": 50, "cations": 12}, "added_cations_1e14_per_cm2": {"In": 10.88}, "method": "Learned potentials made this structure. NEP89 quenched the two films, and PET-MAD relaxed them, and then, with every mass set to 25 u, melted the middle of the stack at 5000 K, held it at 3200 K for 4.5 ps, cooled it to 1400 K in 9 ps and then to 100 K, and relaxed it. r²SCAN at 500 eV (PAW, Γ point, dipole correction) then relaxed it for up to 12 steps, towards 0.12 eV/Å. Atoms tagged 0 stayed where the potentials put them, and those tagged 2 moved as one body. The undoped stacks' and crystalline oxides' values were calculated beforehand in the DFT code, with the same PAW files. A threshold shift is the vacuum step of a blank, which is the same stack with a layer of HfO₂, less this stack's. The blank's layer has as many cations as this one. What HSE06 adds to the blank is taken from a blank with eight. No cell was tested for whether bonds still join the silica to the hafnia.", "check_against_measurements": "At this dose the method failed its check. With La, Al and Y, mean shifts from the blank were 0.37 V off, where predicting no shift gives 0.29, though the three came out in the measured order. From the stack with no layer, which wasn't the check's zero, they were 0.20 V off. The measured values were interpolated or scaled from other doses, and the other elements and quantities are unchecked at this one. No measured shift was compared for In.", "limits": "There is no silicon channel, gate metal or fixed charge, and the layer was put at the interface by hand. The potentials have no explicit long-range electrostatics. PET-MAD's energies favour large dipoles more than r²SCAN's do, so it probably exaggerates differences between layers. The slab's free faces can set its gap. The melt's height is fixed by an assumed volume for each oxide, which the added thickness mostly repeats.", "note": "This is one small glass. Its step scatters from glass to glass by 0.6 to 1.2 V, depending on the layer, so only the mean of many is a prediction. A state's shares are as the DFT code divides it among the atoms, and another division would give other shares.", "zero_of_the_shifts": "The blank only adds HfO₂ to HfO₂, which should shift nothing, yet its vacuum step lies 0.41 ± 0.05 V from that of the stack with no layer, for an unknown cause. So the zero of these shifts is unsure by about that much, and those from the blank were mostly more negative than the measured ones. This layer's mean shift is negative from the blank and positive from the stack with no layer, so the calculation doesn't show which way it moves a threshold.", "threshold_shift_of_all_cells_V": {"mean": -0.212, "standard_error": 0.07, "cells": 126, "mean_from_the_stack_with_no_layer": 0.197}, "r2SCAN": {"vacuum_step_hafnia_less_silica_eV": -0.912, "slab_gap_eV": 2.559, "highest_filled_state_shares": {"O": 0.95, "Si": 0.0, "Hf": 0.0, "In": 0.04}, "lowest_empty_state_shares": {"O": 0.57, "Si": 0.03, "Hf": 0.04, "In": 0.36}, "threshold_shift_V": -0.972, "largest_force_left_eV_per_angstrom": 0.111, "dopants": {"In": {"effective_coordination_number": 4.69, "oxygen_bond_angstrom": 2.129, "share_of_its_oxygens_on_Si": 0.23, "share_of_its_oxygens_on_Hf": 0.66}}, "Si_O_Si_bridges": 44, "oxygens_on_one_Si": 8, "O_O_bonds": 0}, "structure_from_the_learned_potentials": {"cell_angstrom": [10.5, 10.5, 30.0], "elements": "O O O Si O O O Si Si Si O O O O Si O O O O O O O O O O Si Si O O O Si Si O Si O O Si O O O Si Si Si O Si O O Si O O O O O O O O Si O Si O O Si Si O Si O Si Si O Si O O O Hf O O Hf O O Hf O O O Hf O O Hf Hf Hf O O Hf Hf O O O Hf Hf O O O O O O O Hf O Hf Hf Hf O O O O O O O Hf O O Hf O O Hf O Hf O O O Hf Hf O Hf O O O O O O O O Hf Hf O In O In O O O In In O O In O O In O O O O In In O O O In O In O O In In", "tags": "100111011010110110000010100110101110001000001010011100100010110000110111221221111112122221112211212222122111121212221111221121111111212112222121111111111111111111111111111111", "positions_angstrom": [[7.548, 2.705, 12.224], [8.244, 7.063, 5.04], [1.873, 1.411, 6.859], [3.644, 4.11, 12.185], [10.149, 6.565, 14.885], [2.265, 6.163, 10.031], [1.326, 9.439, 7.128], [7.571, 6.366, 10.747], [9.99, 2.581, 9.532], [7.905, 9.722, 8.335], [7.778, 10.231, 15.361], [9.821, 8.393, 6.318], [9.116, 6.491, 11.141], [2.61, 3.577, 13.377], [4.308, 3.884, 6.248], [0.6, 10.152, 11.401], [5.86, 3.198, 10.023], [9.495, 9.501, 8.665], [7.973, 9.884, 5.124], [5.726, 4.216, 5.525], [7.394, 2.097, 5.392], [3.8, 10.243, 7.353], [9.638, 1.216, 12.954], [7.485, 3.846, 7.441], [7.459, 5.995, 9.148], [7.238, 3.66, 5.828], [0.405, 1.994, 6.608], [9.3, 1.338, 10.331], [6.874, 5.136, 11.533], [1.698, 5.361, 7.595], [4.422, 10.171, 12.952], [2.68, 9.256, 7.976], [3.447, 3.755, 10.575], [2.121, 9.661, 11.13], [9.759, 3.91, 13.058], [7.784, 0.582, 7.454], [1.443, 4.853, 6.064], [3.001, 4.612, 5.554], [1.151, 5.882, 12.401], [8.394, 4.509, 5.05], [8.338, 4.94, 8.299], [3.43, 1.327, 7.248], [1.965, 6.646, 8.534], [0.536, 7.417, 8.591], [6.973, 9.33, 11.177], [4.382, 4.26, 7.852], [9.052, 3.985, 9.432], [0.031, 8.687, 7.721], [7.431, 8.528, 7.296], [2.402, 9.665, 9.532], [3.193, 0.082, 11.927], [5.794, 10.002, 12.055], [0.649, 3.451, 5.971], [0.347, 5.81, 5.261], [6.975, 9.852, 9.632], [4.195, 2.248, 6.161], [9.213, 5.822, 5.576], [9.158, 5.789, 7.203], [6.373, 3.611, 11.543], [9.852, 1.128, 5.728], [3.675, 5.768, 12.22], [9.645, 0.327, 11.565], [8.248, 0.815, 5.9], [3.086, 7.684, 7.915], [8.273, 8.459, 5.881], [10.147, 2.132, 8.004], [2.395, 6.563, 11.608], [4.375, 3.321, 9.28], [3.798, 1.894, 8.721], [8.788, 2.628, 13.296], [2.332, 8.153, 11.691], [6.785, 7.732, 11.098], [9.23, 1.112, 22.684], [5.306, 9.948, 23.385], [7.213, 6.898, 19.224], [4.032, 2.806, 24.583], [5.506, 6.269, 23.073], [9.674, 7.918, 22.281], [5.084, 8.626, 18.951], [2.44, 4.256, 20.951], [8.273, 7.433, 16.734], [7.664, 4.739, 17.7], [4.849, 0.784, 19.152], [2.926, 7.832, 24.329], [0.77, 6.444, 17.441], [1.138, 4.482, 22.89], [5.4, 2.736, 23.042], [7.86, 1.069, 24.221], [0.468, 6.478, 22.873], [2.901, 3.526, 16.686], [2.979, 7.111, 18.894], [4.221, 2.416, 18.144], [2.686, 4.485, 24.192], [3.487, 9.786, 24.778], [9.1, 3.912, 22.413], [7.34, 7.007, 22.023], [0.067, 2.68, 23.15], [2.403, 1.032, 20.525], [6.105, 8.217, 23.874], [6.954, 6.056, 24.57], [3.892, 4.389, 22.547], [6.42, 4.454, 22.666], [5.493, 9.364, 21.4], [8.82, 9.59, 24.183], [1.231, 8.427, 23.42], [3.683, 9.835, 17.929], [5.273, 9.26, 16.524], [3.204, 5.657, 17.424], [6.165, 5.221, 19.238], [8.081, 7.691, 23.744], [2.229, 1.406, 18.572], [9.228, 2.739, 24.702], [8.582, 9.698, 21.1], [1.555, 2.815, 24.755], [1.656, 6.24, 24.634], [1.21, 0.823, 23.214], [0.496, 0.169, 20.706], [8.52, 7.75, 20.476], [0.084, 4.096, 16.016], [5.043, 6.167, 20.8], [10.317, 9.919, 22.621], [3.959, 7.859, 22.671], [2.876, 9.608, 20.039], [1.006, 6.786, 19.396], [6.243, 0.126, 24.96], [6.599, 8.075, 17.624], [6.63, 7.418, 14.236], [1.181, 2.686, 21.213], [3.907, 1.013, 16.605], [4.081, 7.979, 20.543], [9.537, 10.405, 19.268], [1.915, 6.427, 21.298], [7.992, 4.382, 24.068], [8.477, 2.331, 14.842], [6.523, 1.008, 22.656], [9.839, 5.99, 20.479], [1.901, 4.776, 19.11], [6.753, 2.821, 24.551], [9.384, 6.115, 24.08], [3.909, 1.01, 22.707], [4.111, 6.097, 24.592], [9.662, 0.657, 15.385], [2.785, 1.205, 24.353], [7.053, 3.752, 20.101], [2.975, 2.05, 14.938], [5.114, 6.565, 17.096], [10.268, 4.853, 11.227], [9.707, 0.853, 17.399], [4.569, 4.404, 18.394], [0.676, 3.197, 10.404], [1.098, 7.871, 15.799], [0.829, 4.867, 14.265], [1.04, 1.546, 15.438], [3.978, 8.899, 13.794], [5.945, 0.623, 15.693], [9.868, 3.333, 18.618], [2.848, 6.484, 15.533], [9.332, 5.608, 16.767], [2.212, 9.11, 16.947], [3.646, 2.761, 20.337], [4.626, 0.971, 13.983], [8.454, 9.735, 11.763], [7.94, 2.665, 17.943], [0.929, 2.706, 17.35], [7.742, 9.367, 18.777], [5.105, 3.524, 12.559], [6.119, 2.179, 17.124], [9.094, 4.0, 20.378], [10.216, 8.372, 19.364], [8.43, 8.137, 14.747], [10.226, 9.281, 14.917], [8.144, 1.374, 19.628], [6.581, 0.118, 20.218], [4.772, 7.511, 15.065]]}, "structure_after_r2SCAN": {"cell_angstrom": [10.5, 10.5, 30.0], "elements": "O O O Si O O O Si Si Si O O O O Si O O O O O O O O O O Si Si O O O Si Si O Si O O Si O O O Si Si Si O Si O O Si O O O O O O O O Si O Si O O Si Si O Si O Si Si O Si O O O Hf O O Hf O O Hf O O O Hf O O Hf Hf Hf O O Hf Hf O O O Hf Hf O O O O O O O Hf O Hf Hf Hf O O O O O O O Hf O O Hf O O Hf O Hf O O O Hf Hf O Hf O O O O O O O O Hf Hf O In O In O O O In In O O In O O In O O O O In In O O O In O In O O In In", "tags": "100111011010110110000010100110101110001000001010011100100010110000110111221221111112122221112211212222122111121212221111221121111111212112222121111111111111111111111111111111", "positions_angstrom": [[7.58, 2.701, 12.193], [8.244, 7.063, 5.04], [1.873, 1.411, 6.859], [3.725, 4.19, 12.106], [10.376, 6.614, 14.601], [2.342, 6.169, 9.993], [1.326, 9.439, 7.128], [7.614, 6.384, 10.709], [10.005, 2.594, 9.522], [7.905, 9.722, 8.335], [7.997, 10.225, 15.116], [9.821, 8.393, 6.318], [9.164, 6.55, 11.067], [2.687, 3.637, 13.251], [4.308, 3.884, 6.248], [0.613, 10.173, 11.37], [5.898, 3.192, 9.993], [9.495, 9.501, 8.665], [7.973, 9.884, 5.124], [5.726, 4.216, 5.525], [7.394, 2.097, 5.392], [3.8, 10.243, 7.353], [9.68, 1.269, 12.881], [7.485, 3.846, 7.441], [7.454, 5.997, 9.122], [7.238, 3.66, 5.828], [0.405, 1.994, 6.608], [9.3, 1.349, 10.298], [6.968, 5.134, 11.499], [1.698, 5.361, 7.595], [4.472, 10.213, 12.832], [2.68, 9.256, 7.976], [3.496, 3.799, 10.525], [2.132, 9.695, 11.102], [9.801, 3.955, 12.984], [7.784, 0.582, 7.454], [1.443, 4.853, 6.064], [3.001, 4.612, 5.554], [1.243, 5.872, 12.284], [8.394, 4.509, 5.05], [8.338, 4.94, 8.299], [3.43, 1.327, 7.248], [1.965, 6.646, 8.534], [0.536, 7.417, 8.591], [7.012, 9.323, 11.141], [4.382, 4.26, 7.852], [9.065, 3.995, 9.422], [0.031, 8.687, 7.721], [7.431, 8.528, 7.296], [2.393, 9.693, 9.51], [3.212, 0.132, 11.856], [5.826, 10.024, 11.944], [0.649, 3.451, 5.971], [0.347, 5.81, 5.261], [6.989, 9.887, 9.619], [4.195, 2.248, 6.161], [9.213, 5.822, 5.576], [9.158, 5.789, 7.203], [6.432, 3.624, 11.5], [9.852, 1.128, 5.728], [3.781, 5.846, 12.141], [9.664, 0.345, 11.521], [8.248, 0.815, 5.9], [3.086, 7.684, 7.915], [8.273, 8.459, 5.881], [10.147, 2.132, 8.004], [2.471, 6.604, 11.548], [4.41, 3.316, 9.256], [3.798, 1.894, 8.721], [8.836, 2.688, 13.249], [2.346, 8.187, 11.652], [6.806, 7.739, 11.005], [9.539, 1.228, 22.318], [5.616, 10.064, 23.019], [7.514, 6.99, 18.835], [4.342, 2.922, 24.217], [5.815, 6.385, 22.707], [9.983, 8.026, 21.9], [5.35, 8.718, 18.607], [2.736, 4.37, 20.594], [8.502, 7.516, 16.377], [7.888, 4.788, 17.306], [4.971, 0.842, 18.917], [3.235, 7.947, 23.963], [1.011, 6.536, 17.104], [1.447, 4.598, 22.524], [5.709, 2.852, 22.676], [8.169, 1.185, 23.855], [0.777, 6.594, 22.506], [3.101, 3.576, 16.385], [3.246, 7.225, 18.499], [4.47, 2.496, 17.849], [2.995, 4.601, 23.826], [3.796, 9.902, 24.412], [9.412, 4.038, 22.048], [7.64, 7.113, 21.658], [0.376, 2.796, 22.784], [2.738, 1.115, 20.209], [6.414, 8.333, 23.508], [7.264, 6.172, 24.204], [4.201, 4.505, 22.181], [6.729, 4.57, 22.3], [5.781, 9.457, 21.035], [9.129, 9.706, 23.817], [1.54, 8.542, 23.054], [3.883, 9.874, 17.606], [5.476, 9.326, 16.185], [3.449, 5.724, 17.107], [6.415, 5.338, 18.81], [8.39, 7.806, 23.378], [2.468, 1.488, 18.274], [9.538, 2.855, 24.336], [8.866, 9.808, 20.755], [1.864, 2.931, 24.389], [1.965, 6.356, 24.268], [1.519, 0.939, 22.848], [0.8, 0.275, 20.371], [8.784, 7.856, 20.114], [0.237, 4.125, 15.822], [5.319, 6.268, 20.407], [10.626, 10.035, 22.255], [4.268, 7.975, 22.305], [3.092, 9.642, 19.704], [1.267, 6.941, 19.036], [6.552, 0.242, 24.594], [6.873, 8.234, 17.291], [6.849, 7.527, 13.844], [1.529, 2.774, 20.883], [4.131, 1.064, 16.34], [4.349, 8.066, 20.199], [9.802, 10.535, 18.994], [2.203, 6.552, 20.917], [8.301, 4.498, 23.702], [8.563, 2.366, 14.798], [6.832, 1.124, 22.29], [10.097, 6.107, 20.066], [2.169, 4.884, 18.753], [7.062, 2.937, 24.185], [9.694, 6.231, 23.714], [4.218, 1.126, 22.341], [4.42, 6.213, 24.226], [9.887, 0.662, 15.134], [3.094, 1.321, 23.987], [7.241, 3.888, 19.748], [3.149, 2.073, 14.73], [5.393, 6.637, 16.77], [10.297, 4.894, 11.173], [9.938, 0.95, 17.126], [4.811, 4.484, 18.022], [0.703, 3.211, 10.368], [1.363, 7.936, 15.436], [1.035, 4.86, 14.13], [1.209, 1.608, 15.165], [4.041, 8.94, 13.67], [6.185, 0.687, 15.416], [10.102, 3.399, 18.355], [3.075, 6.514, 15.211], [9.56, 5.719, 16.493], [2.38, 9.223, 16.61], [3.943, 2.894, 19.97], [4.776, 1.036, 13.767], [8.494, 9.729, 11.738], [8.236, 2.722, 17.52], [1.159, 2.775, 17.118], [7.995, 9.491, 18.436], [5.17, 3.604, 12.519], [6.341, 2.197, 16.882], [9.264, 4.142, 20.032], [10.477, 8.511, 18.994], [8.676, 8.16, 14.392], [10.461, 9.329, 14.578], [8.362, 1.492, 19.281], [6.811, 0.246, 19.848], [5.033, 7.523, 14.775]]}, "run_times": ["melt and quench of 2 cells with the learned potential PET-MAD, 64 runs (174 atoms): 3,226 to 5,689 s each on 4 vCPUs (AMD EPYC, Intel Xeon).", "r²SCAN relaxation, 127 runs (174 atoms): 132 to 1,174 s each on 16 vCPUs (AMD EPYC, Intel Xeon).", "HSE06 single point, 4 runs (174 atoms): 539 to 1,012 s each on 16 vCPUs (AMD EPYC, Intel Xeon)."]}